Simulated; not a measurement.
{"formula": "Cu3B6O12·H2O", "space_group": "Fdd2", "property": "refractive index and optical absorption", "method": {"name": "r²SCAN by independent particles, moved to HSE06's gap, without excitons, local fields, phonons or spin–orbit coupling", "program": "dft", "known_error": "We have no test on magnets, and in our tests on 54 other crystals with direct gaps over 1.2 eV, it missed the refractive index measured below the gap by 3% on average."}, "notes": ["The onsets share the error of HSE06's gap. In our tests on nine magnetic oxides of copper, HSE06's gap was always wider than the measured one, by 1.4 eV on average.", "Coordinates of k are in the reciprocal axes of the conventional cell.", "The remaining notes are on the crystal's structure and ground state.", "r²SCAN can choose the wrong magnetic order, or give one to a crystal that really has none."], "caution": "Some of these results are doubtful; see the notes after them.", "structure": {"cell": {"a": 16.148, "b": 16.555, "c": 5.647}, "sites": [["Cu", "8a", 0, 0, 0], ["Cu", "16b", 0.0899, 0.1713, 0.6114], ["H", "16b", 0.0239, 0.0418, 0.4756], ["B", "16b", 0.0174, 0.3322, 0.6808], ["B", "16b", 0.0834, 0.2706, 0.0403], ["B", "16b", 0.1221, 0.3776, 0.3603], ["O", "8a", 0, 0, 0.3798], ["O", "16b", 0.0027, 0.2487, 0.6069], ["O", "16b", 0.0416, 0.3856, 0.4806], ["O", "16b", 0.0605, 0.1376, 0.2841], ["O", "16b", 0.0825, 0.3333, 0.8592], ["O", "16b", 0.1156, 0.0486, 0.9905], ["O", "16b", 0.1213, 0.1961, 0.9414]], "relaxed_in": "r²SCAN", "starting_structure": "a calculated one from the Materials Project"}, "values": {"refractive_index_at_long_wavelengths": 1.79, "electronic_permittivity": 3.2, "refractive_index_at_589_nm": 1.82, "refractive_index_at_589_nm_by_polarisation": {"along a": 1.82, "along b": 1.84, "along c": 1.79}, "birefringence_at_long_wavelengths": 0.037, "birefringence_at_589_nm": 0.045, "abbe_number": 34, "onset_of_direct_absorption_at_1_per_μm_eV": 4.07, "onset_above_band_gap_eV": 0.14, "onset_of_direct_absorption_at_10_per_μm_eV": 4.22, "direct_absorption_at_589_nm_per_μm": 0, "efficiency_of_an_ideal_solar_cell_0.5_μm_thick_by_direct_absorption_percent": 0.0}, "ground_state": {"method": "r²SCAN", "program": "dft", "energy_above_hull_meV_per_atom": 23, "magnetic_order": "ferrimagnetic", "kind_of_order_is_decided_in_this_method": false}, "notes_on_the_results": {"notes": ["Every transition is moved up by 2.37 eV, which makes the least direct gap 3.95 eV, as in HSE06. That is also its band gap, to within 0.02 eV.", "The transition across r²SCAN's least direct gap, at a point near k = (1, 1, 0.17), is forbidden or nearly so: its Kane energy 2|p|²/m is under 0.01 eV. No transition at that point up to 3.0 eV higher has a mean Kane energy of 1 eV.", "Some polarisation reaches 1 per μm at 4.02 eV, and at 4.11 eV all of them do, a spread of 0.09 eV. By axis, it is first reached at 4.07 eV along a, 4.06 eV along b and 4.11 eV along c. In between, the strongest absorption falls back to 0.91 per μm, at 4.06 eV.", "Up to 11 eV, the mean ε₂, smoothed by 0.1 eV, has 5 peaks, of which the lowest in energy and the most prominent are 1.4 at 4.3 eV, 1.1 at 5.3 eV, 1.3 at 6.0 eV and 1.3 at 7.6 eV.", "The shift exceeds the gap that it corrects, so the strength of the absorption near the edge is uncertain. Where that absorption is strong, the index is uncertain too, even at long wavelengths. In a magnet one shift for all transitions is crude, and those within an ion's own shell, which colour many such crystals, are missing.", "The order of its spins splits polarisations that the given structure makes alike, so the spread of the onsets is unsure, and the birefringence may owe something to that order.", "The remaining notes are on the crystal's structure and ground state.", "The magnetic order is undecided, since the lowest states are too close to rank with confidence.", "Without a U, the gap in r²SCAN of a compound with moments on an open d shell can be several times too narrow."]}, "run_times": {"this_property": ["HSE06 single point with band energies (48 atoms, 24 k-points, bands at 3 k-points, spin-polarised): 2.9 min on 16 vCPUs (AMD EPYC).", "r²SCAN single point with independent-particle optics (48 atoms, 160 k-points, 80-point k-mesh for the optics, 259 bands, k·p interpolation between the k-points, spin-polarised): 3.2 min on 16 vCPUs (AMD EPYC).", "r²SCAN single point with independent-particle optics (48 atoms, 160 k-points, 1 k-point for the optics, 60 empty bands, spin-polarised): 3.3 min on 16 vCPUs (AMD EPYC).", "Together these used 2.5 vCPU-hours."]}}